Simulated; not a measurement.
{"formula": "CaAlGeF", "space_group": "P4/nmm", "property": "elastic stiffness", "method": {"name": "r²SCAN, from the stresses under strains of about 1% with the atoms relaxed, at 0 K", "program": "dft", "known_error": "In our tests of r²SCAN on semiconductors and insulators without moments, the bulk modulus was typically 6% from the measured one (167 crystals), and the shear modulus 4%, mostly too high (57). The strained cells have tetrahedra with Blöchl's correction."}, "notes": ["The constants are the independent ones, in Voigt's notation, with x along a and y in the plane of a and b.", "The first three moduli are a polycrystal's, as Hill's means of Reuss's and Voigt's bounds, and they give the sound speeds and the Debye temperature. The hydrostatic bulk modulus is a single crystal's, in the limit of zero pressure. The minimum conductivity is Cahill's estimate of what vibrations alone would carry in the same solid fully disordered, at high temperature, and isn't the crystal's.", "An elastically stable crystal can still have unstable vibrations."], "caution": "The crystal's structure or ground state is in some doubt; see the notes after the results.", "structure": {"origin_choice": 2, "cell": {"a": 4.002, "c": 8.962}, "sites": [["Ca", "2c", 0.25, 0.25, 0.3614], ["Al", "2a", 0.75, 0.25, 0], ["Ge", "2c", 0.25, 0.25, 0.8209], ["F", "2b", 0.75, 0.25, 0.5]], "relaxed_in": "r²SCAN", "starting_structure": "a calculated one from the Alexandria database"}, "values": {"bulk_modulus_GPa": 63.7, "shear_modulus_GPa": 35.4, "young_modulus_GPa": 89.6, "poisson_ratio": 0.27, "elastically_stable": true, "elastic_constants_GPa": {"C11": 157, "C12": 22.1, "C13": 33.9, "C33": 91.7, "C44": 27.2, "C66": 28.5}, "density_g_per_cm3": 3.67, "hydrostatic_bulk_modulus_GPa": 62.3, "bulk_modulus_bounds_GPa": [62.3, 65.1], "shear_modulus_bounds_GPa": [33.1, 37.7], "universal_anisotropy_index": 0.73, "bulk_over_shear_modulus": 1.8, "young_moduli_along_x_y_z_GPa": [144, 144, 78.9], "linear_compressibilities_along_x_y_z_per_TPa": [4.08, 4.08, 7.89], "longitudinal_sound_speed_km_per_s": 5.5, "transverse_sound_speed_km_per_s": 3.11, "mean_sound_speed_km_per_s": 3.45, "debye_temperature_K": 393, "minimum_lattice_thermal_conductivity_W_per_m_K": 0.95}, "ground_state": {"method": "r²SCAN", "program": "dft", "energy_above_hull_meV_per_atom": 42, "magnetic_order": "none"}, "notes_on_the_results": {"notes": ["The remaining notes are on the crystal's structure and ground state.", "In r²SCAN, a gap as narrow as this crystal's is often half the real one, or less."]}, "run_times": {"this_property": ["r²SCAN relaxation in a fixed cell for the elastic constants, 4 runs (8 atoms, 2,312 k-points): from 19 s to 31 s (both of those: 4 steps) on 16 vCPUs (AMD EPYC), summing to 99 s."]}}